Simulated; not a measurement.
{"formula": "TlAgCoCl4", "space_group": "I-4", "property": "effective masses", "method": {"name": "r²SCAN+U+rVV10 without spin–orbit coupling or phonons, as the bare bands' conductivity masses, averaged over each edge's carriers at 300 K", "program": "The DFT code and BoltzTraP2 26.3.1"}, "notes": ["A carrier's mass is the harmonic mean over directions.", "The distance to the next band is the least at one k-point, among the states within 0.1 eV of the edge.", "A density-of-states mass is that of one band with both spins which would hold as many carriers.", "Spin–orbit coupling on its heavy atoms can change the masses markedly.", "The moments are held in their order, which a real crystal may have lost at 300 K. Another order, even of nearly the same energy, can halve or double a heavy mass.", "Values are capped at 50 mₑ. A heavier mass is only rough, and the interpolation's noise can make it far too light.", "These masses can depend strongly on the U, and with the same U two codes differed by a quarter in one of our tests. Real carriers in such a crystal may hop as small polarons, which are left out.", "Coordinates of k are in the reciprocal axes of the conventional cell.", "The remaining notes are on the crystal's structure and ground state.", "In our tests on five chlorides and bromides, the gap in r²SCAN with a U was up to 1.5 eV too narrow.", "r²SCAN+U+rVV10 can choose the wrong magnetic order, or give one to a crystal that really has none."], "caution": "Some of these results are doubtful; see the notes after them.", "structure": {"cell": {"a": 7.271, "c": 7.593}, "sites": [["Tl", "2a", 0, 0, 0], ["Ag", "2b", 0, 0, 0.5], ["Co", "2c", 0, 0.5, 0.25], ["Cl", "8g", 0.1784, 0.2615, 0.3507]], "relaxed_in": "r²SCAN+U+rVV10 (U = 2.3 eV on Co)", "starting_structure": "a calculated one from the Alexandria database"}, "values": {"electron_mass_mₑ": 24, "electron_masses_by_direction_mₑ": {"in the ab plane": 18, "along c": "over 50"}, "electron_density_of_states_mass_mₑ": 15, "effective_density_of_conduction_states_at_300_K_per_cm3": 1.4e+21, "conduction_bottom_at": "zone-boundary point k = (0.5, 0.5, 0)", "distance_to_the_next_conduction_band_of_its_spin_eV": 0.0, "distance_to_the_conduction_bottom_of_the_other_spin_eV": 1.36, "hole_mass_mₑ": 3.3, "hole_masses_by_direction_mₑ": {"in the ab plane": 3.1, "along c": 4.0}, "hole_density_of_states_mass_mₑ": 2.1, "effective_density_of_valence_states_at_300_K_per_cm3": 7.4e+19, "valence_top_at": "Γ", "distance_to_the_next_valence_band_of_its_spin_eV": 0.2, "distance_to_the_valence_top_of_the_other_spin_eV": 0.06}, "ground_state": {"method": "r²SCAN+U+rVV10", "program": "dft", "energy_above_hull_meV_per_atom": 94, "magnetic_order": "ferromagnetic", "kind_of_order_is_decided_in_this_method": false}, "notes_on_the_results": {"notes": ["Electrons, whose edge lies at the zone-boundary point k = (0.5, 0.5, 0): 18.0 mₑ in the ab plane and 79 along c, with a harmonic mean of 24.3. Their density-of-states mass, that of one band with both spins which would hold as many carriers as all their valleys do, is 14.9 mₑ. At the edge's own wavevector, the next band of its spin lies 0.12 eV higher. Among the states within 0.1 eV of the edge, that vertical distance falls to zero. The other spin's edge lies about 1.36 eV higher.", "HSE06 puts the valence top at zone-boundary point k = (0, 0, 1), so the holes' masses may differ from these.", "The remaining notes are on the crystal's structure and ground state.", "The crystal's relaxation moved far from the starting structure.", "The magnetic order is undecided, since the lowest states are too close to rank with confidence.", "The gap depends on the order: in r²SCAN+U+rVV10 and on the same k-points, another state, with opposed spins and no net moment, has a gap that is 0.12 eV wider."], "on_the_method": {"known_error": "We have no test on magnets or on bands as narrow as its electrons' and holes', whose masses depend strongly on the functional and the U, and whose real carriers often hop as small polarons."}}, "run_times": {"this_property": ["r²SCAN+U+rVV10 single point with band energies, 5 runs (7 atoms, 192 k-points, spin-polarised): from 16 s (bands at 42 k-points) to 69 s (bands at 276 k-points) on 16 vCPUs (Intel Xeon), summing to 3.4 min.", "r²SCAN+U+rVV10 single point with band energies (7 atoms, 192 k-points, bands at 1 k-point, spin-polarised): 71 s on 4 vCPUs (Intel Xeon).", "BoltzTraP2, band interpolation and Boltzmann transport (7 atoms, 7 bands, 320 irreducible k-points): 7 s on 4 vCPUs (Intel Xeon).", "Together these used 60 vCPU-minutes."]}}